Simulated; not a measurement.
{"property": "cleavage", "host": "MoP", "host_structure": "WC-type", "plane": "(1 0 -1 0)", "series": ["The cleavage of WC-type MoP", "The cleavage of WC-type crystals on (1 0 -1 0)"], "definition": "The work of separation is the energy to part the crystal at a cut, per unit area, and so is the sum of the two new faces' energies. The rigid one moves the two sides apart with no atom relaxed, and the traction is its slope with the opening. The cut is the one with the lowest relaxed work that was found in the plane's own cell, and the lowest work also counts any wider cell that was searched. Griffith's toughness is the stress intensity at which a sharp mode-I crack on this plane releases the lowest work, by anisotropic elasticity in plane strain. It is given as a range over the directions of the crack's front. It leaves out lattice trapping and plastic flow, so a ductile metal's real toughness is far higher. The z axis is the plane's normal, so a slab's upper face is (1 0 -1 0).", "method": "r²SCAN in VASP 6.6.1 (a patched build), on 12 atoms that are 16.8 Å thick, in a cell of 3.18 × 3.24 Å, with about 12.5 Å of vacuum once they're apart. The learned potential PET-MAD ranked 3 cuts of the plane's own cell, and searched the lowest for other forms, in 62 relaxations from shakes and bursts of heat. It searched 3 doubled cells and the 2×2 one likewise, for reconstructions and stepped cuts, in 2409 more. r²SCAN then relaxed the starts that are listed, and every value and structure here is DFT's. No atom was added or removed, and a reconstruction of a longer period would be missed. Proposed forms in which a layer peels off were left out, since in a metastable crystal they begin another phase. So were clean faces on which the search's heat or hard shakes had put an atom on another element's site, or sunk one metal below another, which takes diffusion. The slab's middle, with 4 of its atoms, was held as in the crystal. The rest was relaxed on 81 k-points, and the energy is on 192 k-points, with Methfessel–Paxton smearing of 0.2 eV and, where its faces differ, a dipole correction. A relaxation had that only if the slab has a gap and its two vacuum levels differ by over 1 eV. The closed cell has the same points in the plane, and its cut was opened by lengthening its third vector, with fewer points along that as it opens, which can move the curve's tail by up to 3% of the work. All values are from plane waves to 600 eV and the PAW datasets Mo_sv_GW and P_h. Stresses were corrected for the basis's Pulay stress. Moments, parallel on each face, were tried on any d elements among the atoms that lose bonds. A magnetic state is given if it's over 4 meV lower, so where moments are just setting in, a traction can be too high by a few per cent of the peak. PBEsol, RPBE and r²SCAN+rVV10 repeated the key energies, and the traction at r²SCAN's peak, as single points on its structures, strained to their own lattices, but for r²SCAN+rVV10, which is on r²SCAN's. The other functionals had the starting moments of r²SCAN's magnetic states, and tried no others. Bader's charges are from critic2. Neighbours are listed out to 2.99 Å, or to 1.22 times the nearest one's distance if that is more, and gaps are those on the k-mesh. There is no spin–orbit coupling, zero-point motion or temperature.", "known_errors": "The main method missed its check against published measurements, most of them taken from abstracts or at second hand: Griffith's toughness was off by 64% (1.3 MPa√m) at the median of 12 measured planes of metallic crystals, and too low in 9, as plastic flow adds to the real one, and the order was right in 60% of the pairs whose measurements differ by over 30%. The plane of lowest toughness was one that is seen to cleave most readily in 36 of 47 crystals. In a sample of planes, a finer k-mesh or a thicker slab moved the work by under 1%, but by 3% where a face reconstructs deeply. Single points in a second code, our DFT code, on the same structures gave most works within 2%, and all within about 4%. With dispersion a slab still attracts its images: twice the vacuum raised such functionals' works by up to 0.013 J/m², which is 3% of a layered crystal's. A harder search of the wider cells was then added wherever a wider form competes, except in metallic elements, but such a plane may have a still lower one. The traction is that of the cut of the lowest rigid work, and on the learned potential another cut's peak is over 10% lower in 4% of planes.", "doubts": ["Some of these results are doubtful; see the notes after them."], "rigid_work_of_separation_J_per_m2": {"r2SCAN": 5.15, "PBEsol": 5.38, "RPBE": 4.39, "r2SCAN+rVV10": 5.74}, "relaxed_work_of_separation_J_per_m2": {"r2SCAN": 4.2, "PBEsol": 4.38, "RPBE": 3.44, "r2SCAN+rVV10": 4.76}, "relaxed_work_of_separation_in_a_wider_cell_J_per_m2": {"r2SCAN": 4.04, "PBEsol": 4.31, "RPBE": 3.32, "r2SCAN+rVV10": 4.6}, "agreement_on_the_lowest_work": "The methods span 1.28 J/m², or 31% of their mean size.", "peak_traction_GPa": {"r2SCAN": 39.2, "PBEsol": 40.9, "RPBE": 35.3, "r2SCAN+rVV10": 40.6}, "agreement_on_the_traction": "The methods span 5.6 GPa, or 14% of their mean size.", "opening_at_the_peak_r2SCAN_ang": 0.54, "Griffith_toughness_r2SCAN_MPa_sqrt_m": [1.15, 1.23], "stiffness_along_the_normal_r2SCAN_GPa": 366, "cut": {"bonds_broken_in_the_cell": "2 Mo–P of 2.45 Å", "outermost_atoms": "1 P on the upper face and 1 Mo on the lower", "gap_between_its_atomic_planes_ang": 1.87, "bonds_broken_per_nm2": 19.4, "rigid_work_per_broken_bond_r2SCAN_eV": 1.65}, "perfect_crystal_r2SCAN": {"space_group": "P-6m2 (187)", "conventional_cell_to_which_the_indices_refer": {"a_ang": 3.235, "c_ang": 3.182, "gamma": 120.0}, "atoms": [{"element": "Mo", "neighbours_ang": "6 P at 2.453", "bader_charge_e": 0.77}, {"element": "P", "neighbours_ang": "6 Mo at 2.453", "bader_charge_e": -0.77}]}, "rigid_opening_r2SCAN": {"columns": ["opening_ang", "energy_J_per_m2", "traction_GPa"], "rows": ["0 | 0.0 | 0.08", "0.15 | 0.18 | 21.8", "0.3 | 0.609 | 33.7", "0.45 | 1.16 | 38.5", "0.54 | 1.511 | 39.2", "0.6 | 1.745 | 38.9", "0.8 | 2.496 | 35.6", "1.05 | 3.296 | 28.0", "1.4 | 4.079 | 17.0", "1.9 | 4.656 | 7.23", "2.6 | 4.962 | 2.34", "3.6 | 5.091 | 0.56", "apart | 5.148 | –"]}, "starts_on_the_coarser_mesh_r2SCAN": [{"start": "the rigid cut", "work_J_per_m2": 4.58}, {"start": "the potential's lowest", "work_J_per_m2": 4.22}, {"start": "a trial of moments", "work_J_per_m2": 4.2, "ended": "as the one given"}, {"start": "a shake of the best", "work_J_per_m2": 4.2}, {"start": "the potential's lowest", "cells": 4, "work_J_per_m2": 4.04, "ended": "as the one given"}, {"start": "the potential's lowest", "cells": 2, "work_J_per_m2": 4.12}], "relaxed_slab_r2SCAN": {"work_function_eV": {"upper_face": 5.39, "lower_face": 4.8}, "moment_muB_per_cell": 0.34, "outermost_atoms_of_the_upper_face": [{"element": "P", "depth_ang": 0.0, "moved_outwards_ang": 0.05, "moved_sideways_ang": 0.0, "neighbours_ang": "4 Mo at 2.497", "bader_charge_e": -0.62, "moment_muB": 0.0}, {"element": "Mo", "depth_ang": 1.04, "moved_outwards_ang": -0.06, "moved_sideways_ang": 0.0, "neighbours_ang": "2 P at 2.415, 4 P at 2.497", "bader_charge_e": 0.87, "moment_muB": 0.0}], "outermost_atoms_of_the_lower_face": [{"element": "P", "depth_ang": 0.0, "moved_outwards_ang": 0.87, "moved_sideways_ang": 1.59, "neighbours_ang": "4 Mo at 2.447, 1 Mo at 2.779", "bader_charge_e": -0.71, "moment_muB": -0.01}, {"element": "Mo", "depth_ang": 0.92, "moved_outwards_ang": -0.98, "moved_sideways_ang": 1.59, "neighbours_ang": "4 P at 2.447, 1 P at 2.758, 4 Mo at 2.935", "bader_charge_e": 0.7, "moment_muB": 0.22}], "structure": {"cell_ang": [[3.182, 0.0, 0.0], [0.0, 3.235, 0.0], [0.0, 0.0, 27.4]], "atoms_ang": ["Mo -1.591 -1.617 7.228", "P -3.182 0.001 6.312", "Mo -0.001 -3.235 9.091", "P -1.591 -1.617 9.986", "Mo -0.001 -4.852 11.854", "P -1.591 -3.235 12.788", "Mo -0.001 -6.470 14.655", "P -1.591 -4.852 15.589", "Mo -0.001 -8.088 17.459", "P -1.591 -6.470 18.387", "Mo -0.001 -9.705 20.203", "P -1.591 -8.088 21.247"]}}, "slab_in_the_wider_cell_r2SCAN": {"cell": "6.36 × 6.47 Å", "sort": "a reconstruction of the same cut", "work_function_eV": {"upper_face": 5.39, "lower_face": 4.94}, "outermost_atoms_of_the_upper_face": [{"element": "P", "depth_ang": 0.0, "neighbours_ang": "4 Mo at 2.495", "bader_charge_e": -0.62}, {"element": "Mo", "depth_ang": 1.04, "neighbours_ang": "2 P at 2.414, 4 P at 2.497", "bader_charge_e": 0.87}, {"element": "Mo", "depth_ang": 1.04, "neighbours_ang": "2 P at 2.416, 4 P at 2.493", "bader_charge_e": 0.87}], "outermost_atoms_of_the_lower_face": [{"element": "P", "depth_ang": 0.0, "neighbours_ang": "4 Mo at 2.447", "bader_charge_e": -0.61}, {"element": "P", "depth_ang": 0.71, "neighbours_ang": "4 Mo at 2.385, 1 Mo at 2.584", "bader_charge_e": -0.78}, {"element": "P", "depth_ang": 0.73, "neighbours_ang": "4 Mo at 2.402, 1 Mo at 2.539", "bader_charge_e": -0.79}, {"element": "P", "depth_ang": 0.9, "neighbours_ang": "1 Mo at 2.407, 4 Mo at 2.605", "bader_charge_e": -0.82}, {"element": "Mo", "depth_ang": 1.43, "neighbours_ang": "1 P at 2.385, 1 P at 2.402, 1 P at 2.447, 1 P at 2.605, 1 Mo at 2.740, 1 P at 2.758, 1 Mo at 2.797, 1 Mo at 2.822, 2 Mo at 2.943", "bader_charge_e": 0.76}], "structure": {"cell_ang": [[6.363, 0.0, 0.0], [0.0, 6.47, 0.0], [0.0, 0.0, 27.4]], "atoms_ang": ["Mo -1.784 -1.410 7.249", "P -3.183 0.001 5.820", "Mo -0.001 -3.234 9.129", "P -1.573 -1.639 9.989", "Mo -0.001 -4.852 11.854", "P -1.592 -3.234 12.788", "Mo -0.001 -6.469 14.655", "P -1.592 -4.852 15.589", "Mo -0.001 -8.086 17.462", "P -1.593 -6.469 18.387", "Mo -0.001 -9.705 20.203", "P -1.594 -8.087 21.242", "Mo -1.784 1.412 7.249", "P -3.183 3.236 6.552", "Mo -0.001 0.001 9.113", "P -1.573 1.641 9.989", "Mo -0.001 -1.616 11.854", "P -1.592 0.001 12.788", "Mo -0.001 -3.234 14.655", "P -1.592 -1.616 15.589", "Mo -0.001 -4.853 17.462", "P -1.592 -3.234 18.387", "Mo -0.001 -6.469 20.203", "P -1.594 -4.852 21.242", "Mo 1.782 -1.410 7.249", "P -0.001 0.001 6.529", "Mo 3.181 -3.234 9.091", "P 1.570 -1.639 9.989", "Mo 3.181 -4.852 11.854", "P 1.590 -3.234 12.788", "Mo 3.181 -6.469 14.655", "P 1.590 -4.852 15.589", "Mo 3.181 -8.087 17.457", "P 1.591 -6.469 18.387", "Mo 3.181 -9.705 20.205", "P 1.592 -8.087 21.242", "Mo 1.782 1.412 7.249", "P -0.001 3.236 6.721", "Mo 3.181 0.001 9.136", "P 1.570 1.641 9.989", "Mo 3.181 -1.616 11.854", "P 1.590 0.001 12.788", "Mo 3.181 -3.234 14.655", "P 1.590 -1.616 15.589", "Mo 3.181 -4.852 17.457", "P 1.590 -3.234 18.387", "Mo 3.181 -6.469 20.206", "P 1.592 -4.852 21.242"]}}, "notes_on_the_results": {"doubts": ["From either of two starts, a single point for PBEsol's value kept under half the moments of the state that it repeats, so it may be another magnetic state's.", "From either of two starts, a single point for RPBE's value kept under half the moments of the state that it repeats, so it may be another magnetic state's.", "r²SCAN gave the host's atoms at the faces moments of up to 0.22 μB, though the crystal isn't a magnet. It tends to overstate metals' magnetism."]}, "run_times": ["r²SCAN relaxation of the crystal, in VASP (2 atoms): 199 s on 16 vCPUs (Intel Xeon).", "a search of cuts and their faces on the learned potential PET-MAD (12 atoms): 155 s on 16 vCPUs (AMD EPYC).", "r²SCAN relaxation of a slab, in VASP, 3 runs (12 atoms): 356 to 787 s each on 16 vCPUs (AMD EPYC).", "r²SCAN relaxation of a slab, from a shake, in VASP (12 atoms): 1,977 s on 16 vCPUs (AMD EPYC).", "r²SCAN single point of the closed cell, in VASP (12 atoms): 290 s on 16 vCPUs (Intel Xeon).", "r²SCAN single point of a slab, in VASP, 2 runs (12 atoms): 917 to 1,342 s each on 16 vCPUs (AMD EPYC).", "r²SCAN single point of a partly opened cut, in VASP, 11 runs (12 atoms): 241 to 572 s each on 16 vCPUs (AMD EPYC, Intel Xeon).", "PBEsol relaxation of the crystal, in VASP (2 atoms): 52 s on 16 vCPUs (AMD EPYC).", "PBEsol single point of the closed cell, in VASP (12 atoms): 163 s on 16 vCPUs (AMD EPYC).", "PBEsol single point of a slab, in VASP, 3 runs (12 atoms): 156 to 668 s each on 16 vCPUs (AMD EPYC, Intel Xeon).", "PBEsol single point of a partly opened cut, in VASP (12 atoms): 176 s on 16 vCPUs (AMD EPYC).", "RPBE relaxation of the crystal, in VASP (2 atoms): 52 s on 16 vCPUs (AMD EPYC).", "RPBE single point of the closed cell, in VASP (12 atoms): 134 s on 16 vCPUs (Intel Xeon).", "RPBE single point of a slab, in VASP, 3 runs (12 atoms): 261 to 685 s each on 16 vCPUs (AMD EPYC).", "RPBE single point of a partly opened cut, in VASP (12 atoms): 246 s on 16 vCPUs (Intel Xeon).", "r²SCAN+rVV10 single point of the closed cell, in VASP (12 atoms): 284 s on 16 vCPUs (AMD EPYC).", "r²SCAN+rVV10 single point of a slab, in VASP, 2 runs (12 atoms): 634 to 1,401 s each on 16 vCPUs (AMD EPYC).", "r²SCAN+rVV10 single point of a partly opened cut, in VASP (12 atoms): 447 s on 16 vCPUs (AMD EPYC).", "a search of faces in a wider cell on the learned potential PET-MAD, 8 runs (24 to 48 atoms): 337 to 3,528 s each on 16 vCPUs (AMD EPYC, Intel Xeon).", "r²SCAN relaxation of a slab, in VASP, 4 runs (24 to 48 atoms): 1,560 to 3,856 s each on 32 vCPUs (AMD EPYC, Intel Xeon).", "r²SCAN trial of moments, in VASP (48 atoms): 4,109 s on 32 vCPUs (Intel Xeon).", "r²SCAN single point of a slab, in VASP, 2 runs (48 atoms): 2,970 to 4,810 s each on 32 vCPUs (AMD EPYC).", "PBEsol single point of a slab, in VASP, 3 runs (48 atoms): 3,647 to 4,373 s each on 32 vCPUs (AMD EPYC, Intel Xeon).", "RPBE single point of a slab, in VASP, 3 runs (48 atoms): 1,384 to 5,010 s each on 32 vCPUs (AMD EPYC).", "r²SCAN+rVV10 single point of a slab, in VASP, 3 runs (48 atoms): 6,203 to 7,863 s each on 32 vCPUs (AMD EPYC).", "r²SCAN phonons and stiffness of the unstrained crystal, in VASP (32 atoms): 6,111 s on 32 vCPUs (AMD EPYC)."]}